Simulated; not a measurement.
{"formula": "ZnP2", "space_group": "P4_32_12", "property": "barrier to an ion's migration", "of": {"ion": "Zn", "charge": 2, "mechanism": "vacancy", "path": "the easiest that leads in all three directions"}, "method": {"name": "r²SCAN in a supercell, on paths from nudged elastic bands in the learned potential PET-MAD", "program": "The DFT code, with UPET 0.3.1 and ASE 3.30 for the paths", "known_error": "For doubly charged ions in crystals without moments we have compared only four barriers with measurements, which plain r²SCAN missed by 0.1 to 0.3 eV, three of them too low."}, "notes": ["The barrier is the least energy, above the lowest form of one isolated vacancy, at which the hops that were found join into one network in three directions. The energy to make the vacancy, its binding to other defects, and zero-point motion are left out.", "The supercell has 96 atoms and repeats every 10.1 Å, with the crystal's lattice held. The vacancy is made by removing Zn²⁺, against a uniform background charge, so no polaron goes with it.", "The potential's own figures and the size corrections come from structures that the learned potential PET-MAD relaxed and DFT didn't. The potential was trained on r²SCAN, and has no notion of charge.", "Each energy has its own size correction, for the strain between the defect and its periodic copies, which the potential finds in a cell of 192 atoms.", "The search follows a limited number of forms and hops, and can miss a lower path.", "Fixed settings of the search for hops, unless a run says otherwise: BFGS relaxes the defect's forms to 0.015 eV/Å or for 150 steps, whichever comes first. Each hop is first relaxed halfway along, in up to 5 of the roomiest ways past the atoms in between. Only hops that may bear on a barrier, and a few more, get a band, by one of those ways. Another way gets one only if its middle lies below that band's top, so a lower way can be missed. A band starts with 5 to 9 images between its ends, and has springs of 1 eV/Å² and the improved tangent. FIRE moves it to 0.3 eV/Å or for 25 steps, and then, with its top image climbing and looser limits for the others, to 0.04 eV/Å or for 80 steps. A band that passes a resting place is split there. A top image that hasn't settled is then moved on its own, by BFGS. A hop is given up if its ends relax to other places, if over 0.12 eV/Å is left on its top image, or if an atom jumps over 2.2 Å between images. In a larger cell BFGS relaxes each form and saddle to 0.01 eV/Å or for 110 steps, with a saddle kept from moving along its band. Any band still running 120 minutes into the search is stopped, and so is any relaxation at 180 minutes.", "Fixed settings of DFT's correction of a hop: it takes up to 10 quasi-Newton steps, which start from the potential's force constants and move no atom over 0.2 Å. They end once the next is predicted to change the energy by under 0.02 eV, or 0.06 after the last that is allowed, and that change is added. A saddle whose first forces reach 0.15 eV/Å (rms) is also tested by a step off it, if any step is left.", "The remaining notes are on the crystal's structure and ground state.", "The gap in r²SCAN is typically 20 to 30% too narrow, by our tests."], "values": {"barrier_in_all_three_directions_eV": 1.61, "hops_calculated_in_DFT": [{"between": "two Zn sites", "length_Å": 4.04, "saddle_above_the_lowest_form_eV": 1.25}, {"between": "two Zn sites", "length_Å": 3.85, "saddle_above_the_lowest_form_eV": 1.61}], "neighbours_of_the_moving_ion": {"at_the_limiting_saddle": "3 P at 2.22 to 2.39 Å", "nearest_other_atom_there": "P at 2.84 Å", "nearest_P_there_had_they_not_moved": "1.84 to 2.34 Å", "nearest_P_when_it_is_on_its_lattice_site": "4 at 2.35 to 2.40 Å"}, "size_correction_in_the_barrier_eV": -0.03, "by_the_learned_potential_alone": {"barrier_in_all_three_directions_eV": 1.67, "energies_along_the_limiting_hop_without_size_correction_eV": [0.0, 0.24, 0.82, 1.34, 1.62, 1.7, 1.28, 0.46, 0.01], "limiting_hop_bows_by_Å": 0.5}}, "structure": {"cell": {"a": 5.059, "c": 18.432}, "sites": [["Zn", "8b", 0.1374, 0.3457, 0.1991], ["P", "8b", 0.0087, 0.0178, 0.374], ["P", "8b", 0.1808, 0.6967, 0.441]], "relaxed_in": "r²SCAN", "starting_structure": "a measured one from the Crystallography Open Database"}, "ground_state": {"method": "r²SCAN", "program": "dft", "energy_above_hull_meV_per_atom": 0, "magnetic_order": "none"}, "notes_on_the_results": {"notes": ["On the potential's vacancy and saddle, r²SCAN found forces of 0.07 eV/Å (rms). Relaxing them in r²SCAN moved atoms by up to 0.11 Å. That took 1 step for the vacancy and 1 step for the saddle.", "Of 8 candidate hops, the potential has a finished band for 4. With no correction for the cell's size, it has the limiting hop's top at 1.70 eV. The lowest hops that this calculation left to the potential are one of 3.93 Å, with its top at 1.69 eV; one of 4.15 Å, at 1.78 eV. Those with no finished band include one of 4.84 Å along ⟨101⟩, whose roughly relaxed middle lies at 2.52 eV.", "The easiest path, which crosses the crystal along ⟨110⟩, or along a like direction in a separate row, takes 1.25 eV, by a calculation that rests partly on structures which only the potential relaxed.", "In the supercell the potential has 1.34 eV for the saddle that limits its own easiest path, and on the same structures, with no atom moved, a second potential, PET-OMat, has 1.18 eV."]}, "run_times": {"this_property": ["The learned potential PET-MAD, relaxations and nudged elastic bands for a vacancy's hops, then single points of the smaller cell in PET-OMat (95 atoms, at least 4 paths, minima and saddles relaxed again with 191 atoms): 2.3 min on 16 vCPUs (AMD EPYC).", "The learned potential PET-MAD, finite-difference Hessian to precondition DFT's steps, 3 runs (95 atoms): 70 s to 2.0 min each on 4 vCPUs, summing to 4.3 min.", "r²SCAN single point, 6 runs (95 atoms, 1 k-point, charged cell): 10 to 24 s each on 16 vCPUs (AMD EPYC), summing to 88 s.", "Together these used 78 vCPU-minutes."]}}